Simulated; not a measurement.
{"material": "amorphous SiO₂/largely crystalline HfO₂ with an oxide layer of 50% Dy and 50% Gd", "family": "dipole layers between amorphous silica and largely crystalline hafnia", "design": {"dopant": "Dy", "codopant": "Gd", "share": 50}, "added_cations_1e14_per_cm2": {"Dy": 3.63, "Gd": 3.63}, "method": "Learned potentials made this structure. NEP89 quenched the two films, and PET-MAD relaxed them, and then, with every mass set to 25 u, melted the middle of the stack at 5000 K, held it at 3200 K for 4.5 ps, cooled it to 1400 K in 9 ps and then to 100 K, and relaxed it. r²SCAN in VASP at 420 eV (PAW, Γ point, dipole correction) then relaxed it for up to 12 steps, towards 0.12 eV/Å. Atoms tagged 0 stayed where the potentials put them, and those tagged 2 moved as one body. A threshold shift is the vacuum step of a blank, which is the same stack with a layer of HfO₂, less this stack's. The learned potential is poor for open 4f shells, so it melted Y in place of Dy, and only the DFT relaxation tells the two apart. There Dy is trivalent, with its 4f electrons held in the core, so their levels are left out of the gap. The learned potential is poor for open 4f shells, so it melted Y in place of Gd, and only the DFT relaxation tells the two apart. There Gd is trivalent, with its 4f electrons held in the core, so their levels are left out of the gap. Our DFT code has no PAW file of Eu, Gd or Yb with 4f in the core, so VASP calculated these cells. The undoped ones are our DFT code's.", "check_against_measurements": "This method missed its check: for six elements, differences between mean shifts were 0.32 V off, where 0.25 was allowed and predicting no change gives 0.44. That supports a large change's direction, and not its size. The other quantities are unchecked. Measured with Dy alone, in other stacks: about −0.25 V from a 1 nm cap, of which an unknown share reached the interface (Van Elshocht et al., Journal of Vacuum Science and Technology B 27, 209, 2009). Measured with Gd alone, in other stacks: about −0.35 V from a cap of unknown dose, though +0.11 V without the gate's silicon overlayer (Caraveo-Frescas et al., Applied Physics Letters, 2012).", "limits": "There is no silicon channel, gate metal or fixed charge, and the layer was put at the interface by hand. The potentials have no explicit long-range electrostatics. PET-MAD's energies favour large dipoles more than r²SCAN's do, so it probably exaggerates differences between layers. The slab's free faces can set its gap. The melt's height is fixed by an assumed volume for each oxide, which the added thickness mostly repeats.", "note": "This is one small glass. Its step scatters from glass to glass by 0.6 to 1.2 V, depending on the layer, so only the mean of many is a prediction. A state's shares are of its weight inside VASP's PAW spheres, and another division would give other shares.", "caution": "Some of these results are doubtful; see the notes after them.", "zero_of_the_shifts": "The blank only adds HfO₂ to HfO₂, which should shift nothing, yet its vacuum step lies 0.26 ± 0.05 V from that of the stack with no layer, for an unknown cause. So the zero of these shifts is unsure by about that much, and those from the blank were mostly more negative than the measured ones.", "threshold_shift_of_all_cells_V": {"mean": -0.397, "standard_error": 0.07, "cells": 128, "mean_from_the_stack_with_no_layer": -0.133}, "r2SCAN": {"vacuum_step_hafnia_less_silica_eV": -0.642, "slab_gap_eV": 4.033, "highest_filled_state_shares": {"O": 0.95, "Si": 0.0, "Hf": 0.05, "Dy": 0.0, "Gd": 0.0}, "lowest_empty_state_shares": {"O": 0.22, "Si": 0.01, "Hf": 0.53, "Dy": 0.14, "Gd": 0.11}, "threshold_shift_V": -0.747, "largest_force_left_eV_per_angstrom": 0.168, "dopants": {"Dy": {"effective_coordination_number": 5.11, "oxygen_bond_angstrom": 2.248, "share_of_its_oxygens_on_Si": 0.33, "share_of_its_oxygens_on_Hf": 0.67}, "Gd": {"effective_coordination_number": 5.4, "oxygen_bond_angstrom": 2.286, "share_of_its_oxygens_on_Si": 0.22, "share_of_its_oxygens_on_Hf": 0.83}}, "Si_O_Si_bridges": 44, "oxygens_on_one_Si": 8, "O_O_bonds": 0}, "structure_from_the_learned_potentials": {"cell_angstrom": [10.5, 10.5, 29.0], "elements": "O O O Si O O Si Si O O O O O O Si O O Si Si O O O Si O O Si Si Si Si O O O Si Si O O O O O O O O O Si O Si O O O O O O Si Si Si O Si O Si O Si O O Si O Si Si O O O O O O O Hf O O O Hf O O O Hf O O O O Hf Hf Hf O Hf Hf Hf O Hf Hf O Hf O Hf Hf O O O Hf Hf O O O O O Hf O O O Hf O O O Hf Hf O Hf O Hf Hf O O O O O O O O O Hf O O O O O O O O O O Dy O Gd O O Dy O O Gd Dy O O Gd Gd O Dy O", "tags": "00101011101100111000011000001111010101111000110011001100011111110000110021212221121112122211212111211121221221111212221222212111111222112222121211111111111111111111", "positions_angstrom": [[1.993, 1.491, 8.724], [4.124, 2.274, 7.327], [0.788, 8.39, 9.836], [9.264, 4.665, 5.803], [8.64, 9.061, 10.091], [5.684, 2.677, 5.296], [4.482, 9.922, 9.391], [5.331, 1.739, 11.268], [8.161, 1.043, 10.055], [8.797, 4.752, 7.358], [2.902, 7.535, 10.951], [1.059, 5.814, 9.644], [2.145, 7.383, 7.788], [10.11, 0.345, 8.48], [5.142, 4.359, 9.777], [9.267, 7.824, 12.405], [3.727, 3.679, 9.343], [0.971, 0.713, 7.717], [4.201, 2.12, 5.722], [4.209, 0.537, 5.36], [8.827, 8.846, 5.813], [3.993, 1.526, 12.156], [8.681, 10.343, 9.078], [0.707, 1.694, 6.434], [6.186, 9.282, 5.792], [2.077, 8.446, 6.555], [9.853, 7.606, 6.123], [4.667, 9.713, 6.18], [1.989, 8.895, 10.83], [6.906, 8.909, 12.204], [9.485, 5.98, 14.308], [6.418, 4.455, 8.786], [0.854, 7.152, 8.752], [9.357, 3.838, 11.151], [7.365, 2.613, 7.427], [5.553, 3.365, 11.036], [4.688, 10.034, 7.769], [1.511, 9.487, 12.246], [0.722, 6.137, 12.335], [8.809, 5.219, 11.838], [2.46, 1.168, 14.441], [10.065, 7.369, 7.749], [2.804, 2.816, 5.149], [7.881, 3.848, 8.344], [2.961, 9.898, 9.96], [8.185, 1.225, 11.669], [1.689, 9.894, 7.159], [1.978, 3.761, 7.426], [0.46, 3.845, 11.104], [4.908, 5.887, 10.206], [3.549, 8.567, 5.879], [7.71, 10.076, 7.816], [3.922, 1.491, 13.769], [1.386, 5.198, 11.143], [2.926, 2.761, 8.294], [8.186, 3.61, 5.13], [1.425, 3.113, 6.04], [5.134, 8.54, 10.006], [8.395, 8.991, 11.709], [8.995, 10.451, 12.327], [4.505, 7.302, 10.881], [8.938, 2.582, 12.093], [6.64, 1.33, 12.151], [9.662, 6.301, 12.722], [9.304, 6.249, 5.386], [7.235, 2.443, 5.804], [7.643, 9.903, 6.205], [7.726, 0.898, 5.514], [8.734, 3.645, 9.683], [2.819, 4.814, 11.711], [0.268, 4.088, 5.47], [0.856, 7.983, 5.571], [8.316, 4.807, 23.818], [9.275, 8.331, 20.198], [1.772, 3.055, 23.442], [4.195, 5.128, 20.125], [8.314, 1.308, 23.813], [0.3, 10.056, 22.056], [9.687, 8.305, 22.343], [1.622, 1.116, 19.405], [2.701, 5.437, 14.986], [0.298, 3.057, 22.054], [3.978, 6.567, 16.247], [7.066, 9.82, 18.353], [7.123, 6.177, 17.876], [3.023, 10.062, 21.858], [4.12, 8.37, 20.303], [1.772, 10.056, 23.444], [1.773, 6.554, 23.437], [7.023, 6.555, 23.445], [4.203, 10.023, 18.183], [0.666, 2.831, 19.612], [4.439, 8.307, 22.34], [0.691, 8.494, 17.359], [3.067, 8.308, 23.81], [2.958, 10.207, 19.754], [5.614, 5.04, 18.714], [7.906, 3.938, 15.749], [7.019, 3.055, 23.442], [7.115, 1.219, 19.954], [7.989, 3.023, 19.77], [9.409, 2.771, 16.196], [0.624, 1.306, 23.87], [4.23, 1.849, 16.982], [3.067, 4.805, 23.808], [9.686, 1.306, 22.342], [8.084, 10.096, 16.526], [5.875, 8.309, 23.87], [5.548, 3.054, 22.052], [6.296, 3.082, 18.374], [9.592, 1.405, 20.25], [9.576, 9.693, 17.874], [0.699, 6.071, 15.585], [3.025, 6.557, 21.854], [4.547, 4.561, 16.913], [5.551, 6.557, 22.055], [4.434, 1.305, 22.342], [0.626, 4.808, 23.868], [9.86, 6.681, 17.111], [8.274, 10.056, 21.859], [7.022, 10.056, 23.442], [9.684, 4.806, 22.343], [8.317, 8.306, 23.816], [5.626, 0.981, 18.553], [0.626, 8.303, 23.868], [3.125, 6.879, 19.646], [8.547, 10.146, 19.719], [6.928, 1.186, 16.619], [9.764, 4.479, 20.169], [4.055, 8.362, 15.448], [4.481, 6.805, 18.186], [8.273, 6.556, 21.86], [0.301, 6.555, 22.048], [5.874, 4.806, 23.867], [4.399, 1.127, 20.17], [2.013, 6.77, 17.097], [4.438, 4.805, 22.338], [5.873, 1.305, 23.868], [3.02, 3.051, 21.855], [3.065, 1.307, 23.818], [1.781, 3.821, 18.409], [8.27, 3.059, 21.858], [0.571, 8.046, 15.162], [5.553, 10.057, 22.049], [9.452, 2.798, 18.175], [5.633, 6.2, 14.958], [7.124, 4.817, 20.057], [3.568, 10.354, 16.157], [9.457, 0.844, 15.468], [5.904, 2.989, 15.997], [4.881, 7.094, 12.456], [4.902, 0.313, 14.348], [2.671, 3.392, 16.549], [4.408, 3.01, 14.279], [0.485, 3.897, 15.798], [8.674, 6.335, 19.46], [0.704, 10.058, 14.181], [1.477, 10.029, 16.42], [7.455, 8.583, 15.414], [7.771, 6.321, 15.84], [4.159, 5.097, 13.267], [1.768, 8.476, 19.117], [5.702, 8.571, 13.932], [5.186, 0.799, 9.962]]}, "structure_after_r2SCAN": {"cell_angstrom": [10.5, 10.5, 29.0], "elements": "O O O Si O O Si Si O O O O O O Si O O Si Si O O O Si O O Si Si Si Si O O O Si Si O O O O O O O O O Si O Si O O O O O O Si Si Si O Si O Si O Si O O Si O Si Si O O O O O O O Hf O O O Hf O O O Hf O O O O Hf Hf Hf O Hf Hf Hf O Hf Hf O Hf O Hf Hf O O O Hf Hf O O O O O Hf O O O Hf O O O Hf Hf O Hf O Hf Hf O O O O O O O O O Hf O O O O O O O O O O Dy O Gd O O Dy O O Gd Dy O O Gd Gd O Dy O", "tags": "00101011101100111000011000001111010101111000110011001100011111110000110021212221121112122211212111211121221221111212221222212111111222112222121211111111111111111111", "positions_angstrom": [[1.993, 1.491, 8.724], [4.124, 2.274, 7.327], [0.813, 8.385, 9.829], [9.264, 4.665, 5.803], [8.691, 9.048, 10.062], [5.684, 2.677, 5.296], [4.507, 9.949, 9.378], [5.31, 1.764, 11.231], [8.14, 1.031, 10.047], [8.797, 4.752, 7.358], [2.946, 7.556, 10.918], [1.046, 5.782, 9.582], [2.145, 7.383, 7.788], [10.11, 0.345, 8.48], [5.129, 4.374, 9.745], [9.28, 7.836, 12.402], [3.738, 3.654, 9.337], [0.971, 0.713, 7.717], [4.201, 2.12, 5.722], [4.209, 0.537, 5.36], [8.827, 8.846, 5.813], [3.922, 1.513, 12.026], [8.686, 10.341, 9.072], [0.707, 1.694, 6.434], [6.186, 9.282, 5.792], [2.077, 8.446, 6.555], [9.853, 7.606, 6.123], [4.667, 9.713, 6.18], [2.022, 8.902, 10.804], [6.908, 8.921, 12.108], [9.596, 5.859, 14.176], [6.434, 4.442, 8.8], [0.854, 7.152, 8.752], [9.374, 3.828, 11.117], [7.365, 2.613, 7.427], [5.509, 3.419, 11.061], [4.688, 10.034, 7.769], [1.539, 9.483, 12.212], [0.769, 6.182, 12.21], [8.843, 5.256, 11.72], [2.421, 1.095, 14.388], [10.065, 7.369, 7.749], [2.804, 2.816, 5.149], [7.881, 3.848, 8.344], [2.989, 9.918, 9.946], [8.165, 1.232, 11.658], [1.689, 9.894, 7.159], [1.978, 3.761, 7.426], [0.48, 3.826, 11.092], [4.87, 5.92, 10.037], [3.549, 8.567, 5.879], [7.71, 10.076, 7.816], [3.854, 1.347, 13.635], [1.408, 5.181, 11.072], [2.926, 2.761, 8.294], [8.186, 3.61, 5.13], [1.425, 3.113, 6.04], [5.17, 8.565, 9.964], [8.41, 8.994, 11.672], [8.974, 10.457, 12.3], [4.538, 7.305, 10.797], [8.921, 2.597, 12.075], [6.615, 1.38, 12.136], [9.719, 6.306, 12.627], [9.304, 6.249, 5.386], [7.235, 2.443, 5.804], [7.643, 9.903, 6.205], [7.726, 0.898, 5.514], [8.757, 3.597, 9.654], [2.853, 4.814, 11.59], [0.268, 4.088, 5.47], [0.856, 7.983, 5.571], [8.401, 4.553, 23.552], [9.402, 8.106, 19.947], [1.857, 2.8, 23.176], [4.269, 4.862, 19.89], [8.399, 1.054, 23.548], [0.385, 9.801, 21.791], [9.772, 8.05, 22.077], [1.724, 0.844, 19.234], [2.774, 5.287, 14.791], [0.383, 2.802, 21.789], [4.048, 6.346, 16.091], [7.165, 9.581, 18.129], [7.19, 5.902, 17.656], [3.108, 9.808, 21.593], [4.228, 8.118, 20.056], [1.858, 9.801, 23.178], [1.858, 6.3, 23.172], [7.108, 6.3, 23.18], [4.336, 9.765, 17.966], [0.756, 2.546, 19.372], [4.524, 8.053, 22.074], [0.753, 8.274, 17.237], [3.152, 8.053, 23.544], [3.071, 9.942, 19.527], [5.696, 4.769, 18.5], [8.034, 3.729, 15.548], [7.104, 2.8, 23.177], [7.215, 0.986, 19.698], [8.088, 2.778, 19.518], [9.55, 2.6, 15.956], [0.709, 1.052, 23.604], [4.306, 1.624, 16.813], [3.152, 4.55, 23.542], [9.771, 1.051, 22.077], [8.149, 9.884, 16.328], [5.96, 8.055, 23.604], [5.634, 2.8, 21.786], [6.417, 2.832, 18.108], [9.686, 1.15, 19.986], [9.658, 9.493, 17.654], [0.806, 5.882, 15.448], [3.11, 6.302, 21.588], [4.617, 4.337, 16.695], [5.636, 6.303, 21.79], [4.519, 1.05, 22.077], [0.711, 4.554, 23.602], [9.973, 6.466, 16.993], [8.359, 9.801, 21.593], [7.107, 9.801, 23.176], [9.77, 4.551, 22.077], [8.402, 8.051, 23.55], [5.715, 0.738, 18.325], [0.711, 8.048, 23.603], [3.224, 6.631, 19.42], [8.638, 9.91, 19.485], [6.87, 0.845, 16.332], [9.852, 4.198, 19.912], [4.128, 8.152, 15.334], [4.599, 6.548, 17.995], [8.358, 6.301, 21.594], [0.386, 6.3, 21.782], [5.959, 4.551, 23.601], [4.491, 0.873, 19.933], [2.116, 6.536, 16.955], [4.523, 4.551, 22.072], [5.958, 1.05, 23.603], [3.105, 2.797, 21.589], [3.15, 1.053, 23.552], [1.837, 3.482, 18.116], [8.356, 2.805, 21.592], [0.641, 7.879, 15.078], [5.638, 9.802, 21.784], [9.53, 2.542, 17.911], [5.698, 6.009, 14.771], [7.195, 4.544, 19.827], [3.614, 10.144, 16.007], [9.528, 0.661, 15.296], [6.015, 2.762, 15.776], [4.982, 7.004, 12.328], [4.803, 0.103, 14.099], [2.777, 3.144, 16.249], [4.389, 2.832, 14.171], [0.577, 3.756, 15.564], [8.781, 6.092, 19.21], [0.712, 9.921, 14.162], [1.552, 9.832, 16.332], [7.543, 8.396, 15.202], [7.82, 6.124, 15.633], [4.306, 4.936, 13.105], [1.873, 8.232, 18.941], [5.741, 8.443, 13.825], [5.224, 0.834, 9.915]]}, "notes_on_the_results": {"known_limit": "Where our DFT code holds a lanthanide's 4f shell in the core, it uses pslibrary's PAW files with an added f projector. That projector was set by agreement with VASP, so a repeat in VASP isn't wholly independent. "}, "run_times": ["melt and quench of 2 cells with the learned potential PET-MAD, 64 runs (164 atoms): 2,118 to 5,476 s each on 4 vCPUs (AMD EPYC, Intel Xeon).", "r²SCAN relaxation in VASP, 128 runs (164 atoms): 1,031 to 5,583 s each on 16 vCPUs (AMD EPYC, Intel Xeon).", "HSE06 single point in VASP, 4 runs (164 atoms): 1,487 to 2,239 s each on 16 vCPUs (AMD EPYC)."]}